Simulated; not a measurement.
{"formula": "Y2OS2", "space_group": "P2_1/c", "property": "point defect", "of": {"defect": "F on O's site"}, "method": {"name": "HSE06 supercell at one k-point, with the atoms held where r²SCAN left them after a search in PBEsol, and corrected for its size", "program": "VASP 6.6.1, with our DFT code for the band gap and the permittivities, and pydefect 0.10.1 for the correction"}, "notes": ["Charges from +1 to −1 were calculated, in a supercell of 60 atoms whose images lie 9.7 Å apart. There, at one mean-value k-point, away from Γ, VASP relaxed ten defect structures with PBEsol, and then, with r²SCAN, the best at each charge that the defect held. A relaxation stops, often at its first step in the second functional, once it is predicted to gain under 4 meV more in the first or 8 meV in the second, and that gain is counted. One that runs out of steps may have up to 50 meV left. The size correction (after Kumagai and Oba) uses a static permittivity of 15.8 to 17.3 by axis.", "Only the nearest neighbours are listed, so longer bonds may be left out.", "The remaining notes are on the crystal's structure and ground state.", "The gap in r²SCAN is typically 20 to 30% too narrow, by our tests."], "caution": "Some of these results are doubtful; see the notes after them.", "values": {"host_band_gap_eV": 3.58, "stable_charges": [1, 0], "further_charges_may_be_stable": true, "transition_levels": [{"charges": "+1/0", "above_valence_band_eV": null, "below_conduction_band_eV": null}]}, "structure": {"cell": {"a": 8.282, "b": 6.89, "c": 6.866, "beta": 99.48}, "sites": [["Y", "4e", 0.0757, 0.1444, 0.3217], ["Y", "4e", 0.3612, 0.5541, 0.2497], ["O", "4e", 0.1166, 0.0872, 0.6494], ["S", "4e", 0.1801, 0.6335, 0.5758], ["S", "4e", 0.4241, 0.2234, 0.4694]], "relaxed_in": "r²SCAN", "starting_structure": "a measured one from the Crystallography Open Database"}, "ground_state": {"method": "r²SCAN", "program": "our DFT code", "energy_above_hull_meV_per_atom": 11, "magnetic_order": "none"}, "notes_on_the_results": {"notes": ["VASP then ran HSE06 on two of the defect's structures and on the perfect cell, with the atoms held. Those are the states that were stable in r²SCAN or might become so, and the hybrid hasn't tested any other charge. The valence-band top is the perfect cell's highest level, moved by r²SCAN's step from its k-point to the true top, and the gap of 3.6 eV is HSE06's by our DFT code.", "As the Fermi level rises through the gap, the defect's charge goes from +1 to 0. (+1/0) isn't settled: at a charge of 0, the study in r²SCAN, with self-interaction taken out, traps its electron, and the hybrid binds it less than that study does, and by under 0.6 eV if at all, on a structure from that study. It isn't known whether the defect can turn negative.", "Counting from the valence-band top, the study from r²SCAN's energies, in the same gap, has (+1/0) at 3.18 eV. That study's energy at a charge of 0 isn't plain r²SCAN's, whose self-interaction tends to spread a carrier. The trapped electron's energy is taken from its orbital, as calculated in the same structure without that carrier. Not all of that study's levels are settled.", "At a charge of +1, it has 4 Y at 2.34 to 2.43 Å and 1 O at 2.82 Å, where O had 4 Y at 2.25 to 2.29 Å and 1 O at 2.84 Å.", "With self-interaction taken out, the study in r²SCAN traps an electron 0.40 eV from the conduction-band bottom, at a charge of 0. Methods can differ by half an eV or more on such a carrier, even on one structure.", "At a charge of −1 the extra electrons spread widely from each of the search's usual starting structures that settled in PBEsol, whose conduction band lies too low. So four distorted starting structures were relaxed again at a k-point where that band lies 0.06 eV higher. None gave a settled structure with those electrons localised in the gap. A DX centre isn't ruled out.", "These further numbers aren't settled. A state at a charge of 0 isn't counted, since a carrier is bound less than in r²SCAN with its self-interaction taken out. If it is counted, then by HSE06's own states, at +1 and 0, (+1/0) lies 0.25 eV below the conduction-band bottom. The energy of so spread an electron depends on the cell. At its one k-point, the perfect crystal's lowest empty level lies 0.05 eV above the conduction-band bottom, and the electron gains up to 0.11 eV by exchange with itself.", "No starting structure put a second electron into the first one's distortion, so a state with two may lie lower than any here, which would deepen its level or add one.", "HSE06 often makes so wide a gap too narrow, by a few tenths of an eV or, in the widest, by over 2 eV, so levels may lie further from one edge or both than is given, and one just inside the true gap may be missed."], "on_the_method": {"known_error": "Twenty donors' levels were 0.13 eV from measured ones on average, but the eight deeper than 0.1 eV were 0.3 off and the worst 1.2."}}, "run_times": {"this_property": ["Our DFT code, r²SCAN single point (20 atoms, 24 k-points): 11 s on 4 vCPUs (AMD EPYC).", "Our DFT code, HSE06 single point with band energies (20 atoms, 24 k-points, bands at 1 k-point): 1.8 min on 16 vCPUs (AMD EPYC).", "Our DFT code, r²SCAN single point with band energies (20 atoms, 54 k-points, bands at 4 k-points): 18 s on 4 vCPUs (AMD EPYC).", "Our DFT code, r²SCAN DFPT Γ-point phonons, permittivity and Born charges with their ground state (20 atoms, 24 k-points, further k-points of its own for the field's response): 55 s on 16 vCPUs (AMD EPYC).", "pydefect, finite-size charge corrections, 13 runs: 2 to 4 s each on 4 vCPUs, summing to 32 s.", "Its runs, timed or not, include those on the perfect crystal, and the semilocal search for the defect's structures."]}}